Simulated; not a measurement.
{"material": "amorphous SiO₂/largely crystalline HfO₂ with an oxide layer of 75% Pa and 25% B", "family": "dipole layers between amorphous silica and largely crystalline hafnia", "design": {"dopant": "B", "codopant": "Pa", "share": 75}, "added_cations_1e14_per_cm2": {"B": 1.81, "Pa": 5.44}, "method": "Learned potentials made this structure. NEP89 quenched the two films, and PET-MAD relaxed them, and then, with every mass set to 25 u, melted the middle of the stack at 5000 K, held it at 3200 K for 4.5 ps, cooled it to 1400 K in 9 ps and then to 100 K, and relaxed it. r²SCAN at 500 eV (PAW, Γ point, dipole correction) then relaxed it for up to 12 steps, towards 0.12 eV/Å. Atoms tagged 0 stayed where the potentials put them, and those tagged 2 moved as one body. The undoped stacks' and crystalline oxides' values were calculated beforehand in the DFT code, with the same PAW files. A threshold shift is the vacuum step of a blank, which is the same stack with a layer of HfO₂, less this stack's.", "check_against_measurements": "This method missed its check: for six elements, differences between mean shifts were 0.32 V off, where 0.25 was allowed and predicting no change gives 0.44. That supports a large change's direction, and not its size. The other quantities are unchecked. No measured shift was compared for B. No measured shift was compared for Pa.", "limits": "There is no silicon channel, gate metal or fixed charge, and the layer was put at the interface by hand. The potentials have no explicit long-range electrostatics. PET-MAD's energies favour large dipoles more than r²SCAN's do, so it probably exaggerates differences between layers. The slab's free faces can set its gap. The melt's height is fixed by an assumed volume for each oxide, which the added thickness mostly repeats.", "note": "This is one small glass. Its step scatters from glass to glass by 0.6 to 1.2 V, depending on the layer, so only the mean of many is a prediction. A state's shares are as the DFT code divides it among the atoms, and another division would give other shares.", "zero_of_the_shifts": "The blank only adds HfO₂ to HfO₂, which should shift nothing, yet its vacuum step lies 0.26 ± 0.05 V from that of the stack with no layer, for an unknown cause. So the zero of these shifts is unsure by about that much, and those from the blank were mostly more negative than the measured ones. This layer's mean shift is negative from the blank and positive from the stack with no layer, so the calculation doesn't show which way it moves a threshold.", "threshold_shift_of_all_cells_V": {"mean": -0.244, "standard_error": 0.064, "cells": 126, "mean_from_the_stack_with_no_layer": 0.022}, "r2SCAN": {"vacuum_step_hafnia_less_silica_eV": -0.784, "slab_gap_eV": 2.391, "highest_filled_state_shares": {"O": 0.95, "Si": 0.0, "Hf": 0.04, "Pa": 0.0, "B": 0.0}, "lowest_empty_state_shares": {"O": 0.09, "Si": 0.0, "Hf": 0.0, "Pa": 0.91, "B": 0.0}, "threshold_shift_V": -0.318, "largest_force_left_eV_per_angstrom": 0.118, "dopants": {"B": {"effective_coordination_number": 2.5, "oxygen_bond_angstrom": 1.311, "share_of_its_oxygens_on_Si": 0.6, "share_of_its_oxygens_on_Hf": 0.2}, "Pa": {"effective_coordination_number": 4.91, "oxygen_bond_angstrom": 2.145, "share_of_its_oxygens_on_Si": 0.57, "share_of_its_oxygens_on_Hf": 0.4}}, "Si_O_Si_bridges": 37, "oxygens_on_one_Si": 22, "O_O_bonds": 0}, "structure_from_the_learned_potentials": {"cell_angstrom": [10.5, 10.5, 30.0], "elements": "O Si O Si O O Si Si O Si O Si O O O O Si O O O O Si Si O O O Si O O O O O Si O O O O Si O O O O Si O O Si Si Si O O O Si O O Si O O O O O O Si Si O O O O O Si Si Si Si O O O O O Hf O Hf O Hf O O O O Hf O O O Hf O O O Hf Hf O O O O O Hf O O O Hf O O O O O Hf Hf Hf Hf Hf Hf O O Hf O O O O Hf Hf O Hf O O Hf O Hf O O O O Hf Hf Hf O O O O O O Pa O O Pa O O B O B Pa Pa O O O O O O Pa O O O O Pa O", "tags": "11000111100000111010100001100110101010001001010000001100100111111111110012121112111122121221121111122122122212211212212221221212222211112212121111111111111111111111111111", "positions_angstrom": [[2.166, 10.036, 13.066], [5.663, 0.058, 15.139], [5.775, 4.204, 5.743], [0.482, 7.724, 6.386], [7.397, 4.171, 7.752], [2.921, 3.577, 10.088], [5.736, 0.816, 10.084], [6.767, 7.876, 15.887], [1.608, 6.537, 16.777], [7.151, 4.893, 6.306], [1.87, 5.605, 8.621], [2.647, 4.184, 8.632], [4.549, 8.046, 6.644], [10.038, 4.964, 7.617], [6.572, 2.257, 9.758], [7.242, 5.208, 10.539], [6.4, 6.504, 10.02], [0.224, 9.252, 5.842], [7.562, 7.674, 9.94], [6.677, 8.81, 7.757], [5.34, 1.015, 11.617], [1.114, 0.074, 6.294], [10.056, 5.0, 5.986], [2.691, 8.866, 8.547], [0.391, 0.531, 7.662], [2.251, 4.576, 12.354], [3.176, 3.455, 11.681], [0.072, 7.45, 7.961], [1.223, 1.496, 5.513], [10.182, 5.955, 10.127], [0.328, 1.114, 12.244], [8.544, 4.627, 5.482], [3.301, 9.718, 9.788], [0.797, 4.043, 5.506], [2.758, 1.984, 12.171], [3.434, 2.932, 5.797], [6.881, 10.203, 10.0], [5.918, 7.465, 7.275], [4.088, 4.281, 7.896], [10.306, 6.548, 5.504], [3.297, 7.049, 12.32], [8.363, 1.619, 7.847], [0.286, 5.98, 8.642], [6.159, 1.326, 14.24], [2.669, 10.062, 6.347], [7.656, 1.037, 17.09], [9.507, 0.617, 8.47], [7.537, 9.067, 9.102], [5.611, 6.534, 8.567], [2.092, 7.518, 6.334], [8.942, 9.605, 8.574], [4.738, 3.371, 6.7], [8.225, 1.46, 12.121], [9.781, 1.237, 9.92], [7.131, 2.637, 8.237], [1.788, 3.089, 7.759], [4.074, 0.032, 15.207], [5.706, 2.26, 7.47], [6.842, 6.506, 6.338], [0.117, 8.235, 15.16], [4.423, 0.314, 9.268], [9.636, 1.79, 11.418], [2.553, 5.918, 13.218], [3.326, 5.499, 14.57], [4.719, 3.698, 12.126], [5.323, 6.745, 11.19], [3.735, 3.191, 18.918], [2.097, 0.019, 10.502], [1.856, 0.668, 11.976], [10.237, 7.047, 14.126], [1.808, 2.898, 6.122], [3.081, 8.616, 6.982], [8.898, 0.335, 20.791], [1.934, 9.087, 24.514], [7.828, 2.479, 16.377], [5.434, 9.085, 24.51], [5.275, 5.568, 20.823], [0.137, 7.022, 20.395], [3.509, 8.27, 18.67], [3.685, 2.688, 24.076], [1.987, 0.31, 20.866], [3.714, 1.744, 20.392], [5.508, 7.986, 16.972], [0.112, 3.23, 18.942], [3.687, 4.157, 22.686], [7.186, 4.156, 22.694], [5.461, 4.368, 19.138], [1.943, 6.644, 24.459], [0.261, 0.403, 18.983], [0.184, 4.16, 22.698], [7.184, 2.683, 24.081], [8.979, 8.159, 20.568], [5.483, 0.314, 20.714], [8.934, 6.643, 24.466], [3.607, 6.919, 20.334], [0.168, 1.779, 20.43], [3.646, 5.675, 18.666], [9.138, 7.159, 12.902], [1.952, 5.53, 20.757], [1.938, 3.836, 24.506], [7.188, 1.431, 22.495], [7.177, 7.151, 20.436], [3.692, 6.686, 22.5], [0.177, 1.434, 22.5], [8.996, 5.617, 20.89], [5.437, 5.275, 22.982], [0.182, 9.406, 22.701], [7.187, 6.684, 22.504], [0.137, 5.773, 18.814], [3.683, 9.406, 22.694], [8.932, 3.835, 24.514], [8.916, 4.406, 19.258], [1.93, 4.215, 19.071], [3.686, 7.937, 24.087], [1.871, 9.611, 19.134], [0.184, 7.939, 24.094], [8.934, 5.276, 22.99], [0.026, 8.321, 18.554], [5.436, 1.392, 24.446], [7.184, 7.936, 24.09], [3.683, 1.431, 22.495], [7.152, 5.816, 19.042], [7.186, 9.403, 22.696], [5.436, 6.642, 24.46], [9.044, 9.736, 18.985], [0.183, 2.688, 24.084], [1.944, 2.834, 20.599], [5.435, 0.019, 22.977], [0.186, 6.686, 22.509], [8.932, 9.087, 24.518], [1.933, 0.023, 22.983], [5.432, 3.834, 24.507], [10.06, 6.801, 16.952], [1.042, 6.497, 13.35], [5.445, 2.873, 20.681], [1.886, 9.692, 17.093], [1.932, 1.396, 24.451], [8.933, 0.023, 22.984], [7.2, 1.859, 20.459], [1.937, 5.276, 22.984], [5.32, 8.092, 20.48], [8.93, 1.393, 24.457], [7.214, 8.697, 18.95], [1.946, 3.681, 16.954], [9.714, 3.425, 11.394], [7.697, 4.224, 13.389], [7.385, 4.595, 15.832], [3.23, 8.054, 15.104], [7.208, 3.322, 18.953], [3.6, 6.602, 16.44], [6.161, 0.413, 16.689], [6.489, 6.44, 15.13], [4.205, 7.494, 11.437], [4.055, 8.684, 10.769], [1.713, 2.657, 16.249], [5.334, 9.56, 18.754], [9.01, 5.355, 11.794], [8.9, 5.001, 17.239], [5.668, 4.582, 16.971], [7.341, 0.81, 18.731], [8.854, 10.482, 17.04], [9.663, 5.856, 15.087], [8.934, 2.896, 20.755], [2.004, 9.849, 15.155], [1.473, 1.651, 15.535], [3.593, 0.372, 18.844], [6.466, 9.144, 14.872], [1.858, 8.107, 20.556], [6.469, 2.564, 12.538], [8.214, 7.696, 16.596]]}, "structure_after_r2SCAN": {"cell_angstrom": [10.5, 10.5, 30.0], "elements": "O Si O Si O O Si Si O Si O Si O O O O Si O O O O Si Si O O O Si O O O O O Si O O O O Si O O O O Si O O Si Si Si O O O Si O O Si O O O O O O Si Si O O O O O Si Si Si Si O O O O O Hf O Hf O Hf O O O O Hf O O O Hf O O O Hf Hf O O O O O Hf O O O Hf O O O O O Hf Hf Hf Hf Hf Hf O O Hf O O O O Hf Hf O Hf O O Hf O Hf O O O O Hf Hf Hf O O O O O O Pa O O Pa O O B O B Pa Pa O O O O O O Pa O O O O Pa O", "tags": "11000111100000111010100001100110101010001001010000001100100111111111110012121112111122121221121111122122122212211212212221221212222211112212121111111111111111111111111111", "positions_angstrom": [[2.126, 10.179, 13.036], [5.557, 0.594, 15.094], [5.775, 4.204, 5.743], [0.482, 7.724, 6.386], [7.397, 4.171, 7.752], [2.874, 3.674, 10.127], [5.75, 0.839, 10.13], [6.707, 8.487, 15.935], [1.518, 7.066, 16.856], [7.151, 4.893, 6.306], [1.87, 5.605, 8.621], [2.647, 4.184, 8.632], [4.549, 8.046, 6.644], [10.038, 4.964, 7.617], [6.591, 2.283, 9.76], [7.214, 5.257, 10.604], [6.357, 6.526, 10.041], [0.224, 9.252, 5.842], [7.533, 7.686, 9.96], [6.677, 8.81, 7.757], [5.418, 1.155, 11.656], [1.114, 0.074, 6.294], [10.056, 5.0, 5.986], [2.691, 8.866, 8.547], [0.391, 0.531, 7.662], [2.324, 4.678, 12.493], [3.191, 3.576, 11.71], [0.072, 7.45, 7.961], [1.223, 1.496, 5.513], [10.172, 5.984, 10.128], [0.354, 1.309, 12.199], [8.544, 4.627, 5.482], [3.283, 9.78, 9.768], [0.797, 4.043, 5.506], [2.795, 2.085, 12.15], [3.434, 2.932, 5.797], [6.869, 10.207, 9.996], [5.918, 7.465, 7.275], [4.088, 4.281, 7.896], [10.306, 6.548, 5.504], [3.211, 7.184, 12.312], [8.363, 1.619, 7.847], [0.286, 5.98, 8.642], [6.132, 1.834, 14.204], [2.669, 10.062, 6.347], [7.398, 1.662, 17.111], [9.507, 0.617, 8.47], [7.537, 9.067, 9.102], [5.611, 6.534, 8.567], [2.092, 7.518, 6.334], [8.942, 9.605, 8.574], [4.738, 3.371, 6.7], [8.215, 1.534, 12.102], [9.77, 1.282, 9.907], [7.131, 2.637, 8.237], [1.788, 3.089, 7.759], [3.969, 0.552, 15.038], [5.706, 2.26, 7.47], [6.842, 6.506, 6.338], [0.13, 8.653, 14.975], [4.425, 0.378, 9.305], [9.608, 1.9, 11.382], [2.509, 6.091, 13.285], [3.262, 5.908, 14.687], [4.759, 3.838, 12.04], [5.234, 6.798, 11.167], [3.545, 3.85, 18.92], [2.08, 0.114, 10.455], [1.863, 0.793, 11.916], [10.212, 7.381, 14.08], [1.808, 2.898, 6.122], [3.081, 8.616, 6.982], [8.681, 1.027, 20.763], [1.727, 9.812, 24.525], [7.543, 3.106, 16.394], [5.227, 9.809, 24.521], [5.08, 6.271, 20.836], [-0.039, 7.702, 20.409], [3.364, 8.929, 18.654], [3.478, 3.412, 24.087], [1.789, 1.011, 20.848], [3.517, 2.416, 20.398], [5.425, 8.574, 16.986], [-0.089, 3.891, 18.953], [3.48, 4.882, 22.696], [6.98, 4.88, 22.705], [5.277, 5.038, 19.174], [1.736, 7.368, 24.469], [0.068, 1.046, 18.986], [-0.023, 4.884, 22.708], [6.977, 3.407, 24.092], [8.819, 8.855, 20.565], [5.276, 1.011, 20.725], [8.727, 7.368, 24.476], [3.419, 7.611, 20.354], [-0.029, 2.446, 20.431], [3.489, 6.328, 18.707], [9.186, 7.392, 12.777], [1.752, 6.234, 20.75], [1.731, 4.56, 24.517], [6.982, 2.155, 22.505], [7.003, 7.834, 20.451], [3.486, 7.41, 22.511], [-0.03, 2.158, 22.51], [8.795, 6.326, 20.904], [5.23, 5.999, 22.993], [-0.025, 10.13, 22.711], [6.98, 7.408, 22.514], [-0.082, 6.42, 18.838], [3.476, 10.13, 22.704], [8.726, 4.559, 24.525], [8.709, 5.068, 19.306], [1.73, 4.869, 19.081], [3.479, 8.661, 24.098], [1.701, 10.291, 19.091], [-0.023, 8.663, 24.104], [8.728, 6.0, 23.001], [-0.138, 8.966, 18.522], [5.229, 2.116, 24.457], [6.978, 8.66, 24.101], [3.476, 2.155, 22.505], [6.96, 6.472, 19.082], [6.98, 10.127, 22.707], [5.229, 7.366, 24.47], [8.858, 10.377, 18.989], [-0.024, 3.412, 24.095], [1.746, 3.528, 20.602], [5.228, 0.744, 22.988], [-0.02, 7.41, 22.519], [8.726, 9.811, 24.529], [1.726, 0.747, 22.994], [5.225, 4.558, 24.518], [9.967, 7.385, 16.981], [0.947, 6.559, 13.39], [5.248, 3.572, 20.693], [1.708, 10.367, 17.031], [1.726, 2.12, 24.462], [8.726, 0.747, 22.995], [6.994, 2.527, 20.462], [1.731, 6.0, 22.995], [5.13, 8.795, 20.486], [8.724, 2.117, 24.468], [7.03, 9.352, 18.979], [1.761, 4.246, 16.965], [9.603, 3.543, 11.368], [7.696, 4.538, 13.349], [7.264, 5.191, 15.842], [3.119, 8.574, 15.273], [7.015, 3.972, 18.95], [3.547, 7.088, 16.525], [5.937, 0.995, 16.662], [6.496, 7.047, 15.145], [4.144, 7.582, 11.429], [4.037, 8.782, 10.781], [1.634, 3.243, 16.209], [5.155, 10.216, 18.787], [9.024, 5.523, 11.835], [8.685, 5.634, 17.267], [5.493, 5.316, 16.966], [7.043, 1.444, 18.731], [8.634, 11.161, 17.054], [9.503, 6.364, 15.134], [8.729, 3.579, 20.771], [1.917, 10.358, 15.107], [1.504, 2.263, 15.429], [3.426, 1.026, 18.851], [6.425, 9.722, 14.874], [1.672, 8.81, 20.533], [6.55, 2.801, 12.405], [8.165, 8.376, 16.63]]}, "run_times": ["melt and quench of 2 cells with the learned potential PET-MAD, 64 runs (170 atoms): 2,174 to 5,826 s each on 4 vCPUs (AMD EPYC, Intel Xeon).", "r²SCAN relaxation, 128 runs (170 atoms): 224 to 2,794 s each on 16 vCPUs (AMD EPYC, Intel Xeon).", "HSE06 single point, 4 runs (170 atoms): 547 to 1,471 s each on 16 vCPUs (AMD EPYC, Intel Xeon)."]}